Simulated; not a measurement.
{"formula": "Y3RhIr2", "space_group": "P4/mmm", "property": "orbital make-up of the electronic states", "method": {"name": "r²SCAN, with Löwdin's projections of the states", "program": "our DFT code", "known_error": "In our tests on 61 crystals, our DFT code and VASP agreed within 0.05 eV on a centre and 1 point on a share nine times in ten, but another choice of orbitals often changes a share by 10 to 60% of itself, and typically moves a centre by 0.1 eV, or by 0.3 for an early metal's d and 0.7 for a metal's p."}, "notes": ["Our DFT code projects the states on free atoms' orbitals, made orthogonal by Löwdin's method, and our own script averages over energy, so counts and shares are approximate.", "A shell's centre is the mean energy of the middle 80% of its filled states, over all its element's atoms, and its marks are the means around their 10% and 90% points. Its count includes its share of the bonds, so a formally empty shell has one too.", "Energies are from the Fermi level, and states are counted down to −12 eV, or −17 for Y 4d. A shell may have gaps between its marks, so its centre is a mean and needn't be a level. Weight in a distant band can pull a mark far out, and the centre too.", "Densities of states are of both spins, and are converged to about 5%, except beside narrow peaks and in dips. Those at the Fermi level are averaged over about 0.1 eV, so beside a steep edge they take in its tail.", "The rest of the states lies in shells that aren't named, such as most elements' outer s, or in no orbital, as between the atoms. Most metals' empty p shells aren't projected on, so their neighbours' counts and shares take in part of that weight.", "The d shell of Y is wide enough to take in part of the neighbours' states, so its weight in the filled states and at the Fermi level can be too high.", "These states are calculated without spin–orbit coupling, which would split Ir 5d."], "caution": "The crystal's structure or ground state is in some doubt; see the notes after the results.", "values": {"filled_shells": {"Y 4d": {"electrons_per_atom": 2.1, "centre_eV": -2.75, "lower_mark_eV": -4.3, "upper_mark_eV": -0.9}, "Rh 4d": {"electrons_per_atom": 8.5, "centre_eV": -2.37, "lower_mark_eV": -3.4, "upper_mark_eV": -1.4}, "Ir 5d": {"electrons_per_atom": 8.1, "centre_eV": -2.58, "lower_mark_eV": -3.7, "upper_mark_eV": -1.4}}, "states_at_the_fermi_level_per_eV_per_atom": 0.3, "mean_states_per_eV_per_atom_in_ranges_from_the_fermi_level": {"−1.5 to 0 eV": 0.47, "−0.3 to 0 eV": 0.28, "0 to 0.3 eV": 0.33, "0 to 1.5 eV": 0.57}, "shares_at_the_fermi_level_percent": {"Ir 5d": 39, "Y 4d": 27, "Rh 4d": 16, "the rest": 19}, "states_at_the_fermi_level_per_eV_per_atom_of_its_element": {"Y 4d": 0.16, "Rh 4d": 0.28, "Ir 5d": 0.35}}, "structure": {"cell": {"a": 3.423, "c": 10.211}, "sites": [["Y", "1a", 0, 0, 0], ["Y", "2g", 0, 0, 0.3326], ["Rh", "1d", 0.5, 0.5, 0.5], ["Ir", "2h", 0.5, 0.5, 0.1683]], "relaxed_in": "r²SCAN", "starting_structure": "a calculated one from the Alexandria database"}, "ground_state": {"method": "r²SCAN", "program": "our DFT code", "energy_above_hull_meV_per_atom": 11, "magnetic_order": "ferromagnetic", "kind_of_order_is_decided_in_this_method": false}, "notes_on_the_results": {"notes": ["Within 1.5 eV of the Fermi level the density of states, per eV and atom and averaged over about 0.1 eV, is highest (1.16) at the lower end of that range. Within 1.5 eV of the Fermi level it is lowest (0.24) at −0.05 eV.", "The remaining notes are on the crystal's structure and ground state.", "The magnetic order is undecided, since the lowest states are too close to rank with confidence. DFT often gives a metal weak moments that the real one lacks, so this one's may not be real."]}, "run_times": {"this_property": ["Our DFT code, r²SCAN single point with density of states, 2 runs (6 atoms, 2,527-point k-mesh for the density of states, spin-polarised): 23 s (400 k-points) and 44 s (1,536 k-points) on 16 vCPUs (AMD EPYC)."]}}